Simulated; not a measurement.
{"formula": "C8H4KNO2", "space_group": "P2_1/c", "property": "lattice thermal conductivity", "of": {"temperature_K": 300}, "method": {"name": "the phonons' Boltzmann equation with three-phonon, four-phonon and isotope scattering, and wave-like tunnelling between branches, on forces from r²SCAN+rVV10", "program": "The DFT code, phono3py 4.13 and FourPhonon 1.3, with our own scripts for the force constants", "known_error": "Our test against measurement left out runs that failed such a check."}, "notes": ["An element's sites are numbered in the order in which the structure lists them.", "Wavevectors q are in the reciprocal axes of the conventional cell.", "The remaining notes are on the crystal's structure and ground state.", "The gap in r²SCAN+rVV10 is typically 20 to 30% too narrow, by our tests."], "caution": "Some of these results are doubtful; see the notes after them.", "structure": {"cell": {"a": 3.732, "b": 26.897, "c": 7.407, "beta": 106.25}, "sites": [["K", "4e", 0.2475, 0.03, 0.2421], ["C", "4e", 0.0819, 0.0723, 0.6488], ["C", "4e", 0.1265, 0.1555, 0.4707], ["C", "4e", 0.2139, 0.1235, 0.6224], ["C", "4e", 0.2923, 0.2026, 0.4987], ["C", "4e", 0.3759, 0.6831, 0.6771], ["C", "4e", 0.4582, 0.1368, 0.7942], ["C", "4e", 0.4786, 0.0927, 0.9203], ["C", "4e", 0.465, 0.7162, 0.8287], ["O", "4e", 0.1516, 0.5487, 0.9725], ["O", "4e", 0.3297, 0.5906, 0.4141], ["N", "4e", 0.2514, 0.0555, 0.8266], ["H", "4e", 0.0635, 0.6447, 0.1632], ["H", "4e", 0.2334, 0.2293, 0.3846], ["H", "4e", 0.1826, 0.6932, 0.5432], ["H", "4e", 0.3429, 0.753, 0.8127]], "relaxed_in": "r²SCAN+rVV10", "starting_structure": "a measured one from the Crystallography Open Database"}, "values": {"conductivity_W_per_m_K": null}, "ground_state": {"method": "r²SCAN+rVV10", "program": "dft", "energy_above_hull_meV_per_atom": 187, "magnetic_order": "none"}, "notes_on_the_results": {"notes": ["The conductivity isn't settled, since the mesh of phonons is too coarse for it.", "Much of the heat would pass by tunnelling between modes, which this method overestimates in a crystal of weakly bound layers, chains or molecules. The solution itself came to 0.93 W/(m K), as a mean over directions. That and the figures below may be far off, and count as no values. The force constants were fitted to the forces in 70 randomly displaced supercells, with Born charges found by perturbation theory with r²SCAN.", "By direction, the solution came to 0.74 W/(m K) along a, 0.84 along b and 1.06 along c, and its principal values are 0.65, 0.84 and 1.31. The lowest lies 21° from a. The lowest isn't settled, since much of it is tunnelling between modes, which this method overestimates across weakly bound layers or chains.", "The heat capacity is 1.58 MJ/(m³ K). In displacements as large as classical thermal motion's, the cubic forces are 12% of the harmonic ones. The strongest bonds set that figure, which says little of a loosely held atom. Over all the modes, most of which carry little heat, the phonons' widths are on average 5.5% of their frequencies, and would be 2.9% without four-phonon scattering. Four-phonon collisions make 23% of the scattering of those that carry the heat.", "Half of the heat is carried by phonons below 41 cm⁻¹, and nine tenths below 98, in a spectrum that reaches 3178 and whose widest gap runs from 1720 to 3149. Half is carried by free paths of over 5.2 nm, in modes that hold 1.5% of the heat capacity. Half is carried by phonons that are faster than 1.9 km/s, and half by those that live longer than 2.5 ps. These medians follow whichever modes still carry the heat, so more scattering can raise them.", "By frequency, in steps of 20 cm⁻¹ from zero, the shares of the heat are 6, 42, 25, 11, 7, 3 and 2%, with 4% above 140. By branch, counted from the lowest at each wavevector, the first 6 carry 11, 18, 19, 8, 7 and 8%, and the other 186 together 29%.", "These are the 8 modes with the largest shares of the heat on this mesh of 63 wavevectors, each with its number of equivalent wavevectors, its frequency, speed and lifetime, and their joint share: branch 3 at q = (1/7, 1/3, −1/3), ×4, 40 cm⁻¹, 2.4 km/s, 4.6 ps, 5.3%; branch 2 at q = (1/7, 1/3, −1/3), ×4, 31 cm⁻¹, 2.2 km/s, 4.7 ps, 4.6%; branch 3 at q = (1/7, 0, −1/3), ×2, 36 cm⁻¹, 2.8 km/s, 4.6 ps, 3.7%; branch 2 at q = (0, 1/3, 1/3), ×4, 29 cm⁻¹, 2.5 km/s, 2.5 ps, 3.3%; branch 6 at q = (1/7, 1/3, 0), ×4, 47 cm⁻¹, 2.7 km/s, 2.6 ps, 3.2%; branch 2 at q = (0, 1/3, 0), ×2, 12 cm⁻¹, 2.7 km/s, 27 ps, 2.5%; branch 1 at q = (1/7, 1/3, 0), ×4, 24 cm⁻¹, 1.8 km/s, 4.3 ps, 2.5%; branch 1 at q = (0, 1/3, 0), ×2, 7 cm⁻¹, 1.6 km/s, 71 ps, 2.3%. The modes nearest Γ also stand for the longer waves that the mesh misses, so their shares, and those of the lowest frequencies, depend on the mesh. The four-phonon rates are sampled at random, so the lifetime and share of a mode that is scattered mostly that way can be far off.", "It would be 19% higher without four-phonon scattering, the same with one isotope of each element, and 1% lower by relaxation times, which treat every collision as resisting the flow. Tunnelling between modes gives 49% of it, or 0.46 W/(m K), which is left out of the shares of the heat above. Our own correction for the longest sound waves, which phono3py's mesh samples poorly, gives 3% of the conductivity. In grains of 100 nm, whose walls scatter every phonon, it is 0.91 W/(m K), or 98% as much. That includes 0.46 W/(m K) of tunnelling, which was calculated again with the walls' scattering added to the modes' widths. Of the heat in those grains, tunnelling aside, half is carried below 42 cm⁻¹ and nine tenths below 99, and the lowest three branches carry 47%. Tunnelling isn't calculated again for the mean values without four-phonon scattering and with one isotope of each element, but is held at 0.46 W/(m K).", "By the fitted force constants, the lowest optical mode at Γ is 17 cm⁻¹, moving the atoms mostly along a, with 32% of its kinetic energy on C, 31% on K, 24% on O (14% on O2 and 11% on O1) and 12% on N; and the lowest mode of the waves that double the cell, at q = (0, 1/2, 0), is 10 cm⁻¹, moving the atoms mostly along a, with 48% of its kinetic energy on C, 23% on K and 19% on O. Under 40 cm⁻¹ the fit can be off by tens of cm⁻¹, and can hide a weak instability. A mode can be low because its atoms are heavy, so these shares needn't show which atom is held most loosely.", "At 300 K its phonons are strongly damped. Heat then also shifts their frequencies, which is left out, and can change the value by a third or more. The widths and the four-phonon share may be too high, and the conductivity too low, since the crystal has stiff bonds, with phonons up to 3178 cm⁻¹, and where such bonds swing, as in a molecular ion, this method can overstate four-phonon scattering. Hydrogen's zero-point motion is large, and its effect on the force constants is left out. In our test, r²SCAN gave LiH 1.5 times its measured conductivity, and NaH 3 times a pressed pellet's.", "In its harmonic spectrum, by frozen waves, a mode at Γ or on the zone's boundary is too soft, beside the calculation's noise, to be sure of its frequency or that it's real.", "The remaining notes are on the crystal's structure and ground state.", "Its volume ends 5% smaller than in the measured structure from which it began. The calculation leaves out thermal and zero-point expansion."]}, "run_times": {"this_property": ["Drawing of randomly displaced supercells: 16 s on 4 vCPUs (AMD EPYC).", "r²SCAN+rVV10 single point, 74 runs: from 10 s (192 atoms, 4 k-points) to 2.0 min (256 atoms, 4 k-points) on 16 vCPUs, summing to 46 min.", "r²SCAN DFPT permittivity and Born charges with their ground state (64 atoms, 18 k-points, further k-points of its own for the field's response): 83 s on 16 vCPUs (Intel Xeon).", "phono3py and FourPhonon, phonon Boltzmann transport with three-phonon scattering and randomly sampled four-phonon processes, after a fit of force constants to given forces (64 atoms, 63 three-phonon q-points): 39 min on 32 vCPUs (Intel Xeon).", "Together these used 33 vCPU-hours."]}}